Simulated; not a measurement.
{"material": "amorphous Ti₀.₉Al₀.₁O₁.₉₅ on Si", "family": "amorphous insulators on silicon, germanium and other cubic channels", "design": {"channel": "Si", "host": "Ti", "guest": "Al", "share": 0.1, "nitrogen": 0}, "what": "one cell of amorphous Ti₀.₉Al₀.₁O₁.₉₅", "formula": "Al4Ti32O70", "method": "Quenched from the melt with the learned potential PET-MAD, which also gave the vibrations, and relaxed with its cell in r²SCAN (our DFT code). The gap with vibrations is from one snapshot, so its difference from the gap at rest is noisy. A gap is at Γ. It passes over one filled level for every 20 anions, and up to as many empty ones that are spread over fewer than ten atoms. The number of empty levels that are passed over is 0 in r²SCAN, 0 in HSE06, and in dielectric-dependent PBE0 0 at rest and 3 in the snapshot. So those four gaps may not all end on the same level. With no empty level passed over in each, and the same filled ones, the gaps would be 3.30, 4.50, 4.98 and 4.42 eV. Our DFT code is version 0.2.0, and VASP is version 6.6.1, in our patched build r10. PET-MAD gives forces in two ways, as the gradient of its energy and by a quicker direct prediction, which needn't agree with it. This cell was quenched with the gradient, and the glasses in the method's own check against measurements with the direct forces. The optical permittivity is from r²SCAN in VASP.", "check_against_measurements": {"summary": "This method failed its check, against internal photoemission from one group on 12 channels and photoemission from seven groups on silicon. Between channels, a change in the insulator's conduction edge over the channel's valence edge was 0.68 eV off (root mean square), where 0.5 was allowed and predicting no change gives 0.70. A change of insulator was 0.69 eV off for electrons, against 0.64, and 0.87 for holes, against 0.92. Without silica, both were about twice as far off as predicting no change. Against internal photoemission, the conduction edges of insulators other than silica lay 0.5 eV too low on silicon, on average, and 0.5 eV too high on germanium. Barriers for holes were 0.7 eV too high on average, and Al₂O₃'s and HfO₂'s on silicon 0.9 to 2.3 eV too high. Nine of the alloy channels weren't compared, SiGe among them. The channel's gap, which the barrier for electrons subtracts, is unchecked, as are the density, the permittivity and the bonds.", "properties": {}}, "caveats": ["By our own rule, a cell is partly crystallised if its cations' strongest Bragg peak is over half a perfect crystal's. Glassy ones have 0.15 to 0.4 of it, and some lie between.", "The hybrid's gaps of these glasses can miss those of real films by about 2 eV either way. Silica's is 9.9 eV against a measured 8.9 (Afanas'ev and Stesmans, 2000)."], "quench_ps": 13.8, "partly_crystallised": false, "density_g_cm3": 3.25, "optical_permittivity_zz": 4.526, "gap_ev": {"r2scan": 3.296, "hse06": 4.497, "dielectric_dependent_pbe0": 4.983, "dielectric_dependent_pbe0_with_vibrations": 4.706}, "cations": {"Al": {"anions_around": 4.25, "median_bond_angstrom": 1.785}, "Ti": {"anions_around": 5.281, "median_bond_angstrom": 1.911}}, "largest_force_left_ev_angstrom": 0.043, "structure_from_learned_potential": {"lattice_angstrom": [[11.228, 0.0, 0.0], [0.0, 11.228, 0.0], [0.0, 0.0, 11.228]], "sites_fractional": [["Ti", 0.1916, 0.3157, 0.0905], ["O", 0.1737, 0.0708, 0.8464], ["O", 0.0698, 0.6584, 0.5474], ["Ti", 0.0921, 0.4234, 0.8659], ["O", 0.411, 0.0144, 0.5826], ["O", 0.4909, 0.1925, 0.2402], ["O", 0.4105, 0.644, 0.927], ["Ti", 0.9025, 0.2172, 0.2026], ["O", 0.9401, 0.2431, 0.3669], ["O", 0.4043, 0.7518, 0.4723], ["O", 0.5895, 0.9889, 0.2497], ["O", 0.9833, 0.7587, 0.1616], ["O", 0.2055, 0.8783, 0.4743], ["O", 0.1037, 0.1057, 0.412], ["Ti", 0.0711, 0.8276, 0.5862], ["Al", 0.7331, 0.9398, 0.2638], ["Ti", 0.7416, 0.6916, 0.4573], ["O", 0.8552, 0.0279, 0.3132], ["Ti", 0.2835, 0.1958, 0.8379], ["Ti", 0.5819, 0.4847, 0.7444], ["O", 0.883, 0.4736, 0.5278], ["Ti", 0.4774, 0.0046, 0.9326], ["Ti", 0.8396, 0.7064, 0.1982], ["O", 0.6443, 0.3885, 0.6377], ["O", 0.4655, 0.4142, 0.8388], ["O", 0.845, 0.6177, 0.7753], ["O", 0.7454, 0.1864, 0.1745], ["Ti", 0.8396, 0.7957, 0.7456], ["O", 0.4713, 0.4181, 0.3691], ["O", 0.4256, 0.0383, 0.0803], ["O", 0.0563, 0.9352, 0.9678], ["O", 0.6376, 0.0205, 0.0046], ["Ti", 0.7827, 0.0872, 0.7027], ["Ti", 0.1934, 0.8871, 0.8617], ["O", 0.025, 0.4725, 0.7282], ["Ti", 0.8754, 0.426, 0.3563], ["O", 0.3003, 0.2484, 0.9898], ["O", 0.3246, 0.6624, 0.1312], ["O", 0.5236, 0.493, 0.085], ["Ti", 0.9375, 0.0779, 0.4427], ["Al", 0.4345, 0.0211, 0.238], ["O", 0.2451, 0.622, 0.3569], ["Al", 0.6958, 0.874, 0.9916], ["Ti", 0.1332, 0.2744, 0.3489], ["Ti", 0.3402, 0.8739, 0.581], ["Ti", 0.2002, 0.9847, 0.3421], ["O", 0.3731, 0.2689, 0.6881], ["Ti", 0.8162, 0.5529, 0.9273], ["O", 0.5723, 0.2504, 0.0066], ["O", 0.4497, 0.5259, 0.6422], ["Ti", 0.3633, 0.7246, 0.2969], ["Ti", 0.3974, 0.2783, 0.3482], ["Ti", 0.2552, 0.6148, 0.9785], ["O", 0.8867, 0.3773, 0.1983], ["Ti", 0.9379, 0.5695, 0.6342], ["O", 0.3493, 0.8876, 0.9], ["O", 0.8407, 0.5913, 0.3263], ["O", 0.8547, 0.135, 0.5675], ["O", 0.2352, 0.526, 0.8276], ["O", 0.2687, 0.3317, 0.234], ["O", 0.3164, 0.0918, 0.3212], ["O", 0.8063, 0.8179, 0.8979], ["O", 0.5121, 0.6896, 0.2521], ["O", 0.4251, 0.107, 0.82], ["O", 0.5103, 0.2376, 0.492], ["O", 0.7561, 0.7966, 0.3274], ["O", 0.082, 0.2311, 0.1874], ["O", 0.4199, 0.7749, 0.6902], ["O", 0.2376, 0.4774, 0.5801], ["Ti", 0.5981, 0.395, 0.4734], ["O", 0.6024, 0.6584, 0.7472], ["O", 0.1016, 0.9551, 0.217], ["O", 0.631, 0.7859, 0.5318], ["O", 0.8487, 0.7145, 0.5764], ["O", 0.2085, 0.8712, 0.6928], ["O", 0.1705, 0.4701, 0.0295], ["O", 0.1913, 0.3195, 0.7749], ["O", 0.067, 0.2661, 0.9558], ["O", 0.7853, 0.6239, 0.0729], ["O", 0.3432, 0.8834, 0.2701], ["O", 0.9795, 0.9274, 0.5085], ["O", 0.6805, 0.4619, 0.8924], ["O", 0.5757, 0.897, 0.8403], ["O", 0.9431, 0.4679, 0.942], ["Ti", 0.9848, 0.9214, 0.1131], ["Ti", 0.3187, 0.4338, 0.712], ["O", 0.6304, 0.1419, 0.6972], ["O", 0.8953, 0.1155, 0.8243], ["O", 0.584, 0.7593, 0.0103], ["O", 0.1687, 0.7368, 0.9282], ["Ti", 0.6017, 0.1466, 0.1208], ["O", 0.7731, 0.9308, 0.6842], ["Ti", 0.0142, 0.1116, 0.9283], ["Ti", 0.1589, 0.5433, 0.4594], ["Ti", 0.5172, 0.6815, 0.5741], ["Al", 0.5542, 0.3958, 0.9698], ["O", 0.7935, 0.8792, 0.1256], ["O", 0.2581, 0.2803, 0.4453], ["O", 0.6236, 0.5729, 0.4863], ["O", 0.9991, 0.8242, 0.7352], ["Ti", 0.4925, 0.6457, 0.0933], ["O", 0.9387, 0.0882, 0.0769], ["O", 0.7252, 0.3676, 0.3849], ["Ti", 0.5011, 0.7562, 0.8372], ["Ti", 0.4827, 0.1583, 0.6343], ["O", 0.067, 0.4309, 0.378]]}, "structure_after_r2scan": {"lattice_angstrom": [[11.278, -0.202, -0.03], [-0.202, 11.158, -0.026], [-0.03, -0.026, 11.208]], "sites_fractional": [["Ti", 0.1942, 0.3143, 0.0873], ["O", 0.1597, 0.0678, 0.8354], ["O", 0.07, 0.6617, 0.5496], ["Ti", 0.0934, 0.4192, 0.8627], ["O", 0.4156, 0.0066, 0.5854], ["O", 0.4973, 0.1919, 0.2438], ["O", 0.4071, 0.652, 0.9242], ["Ti", 0.9016, 0.2193, 0.2011], ["O", 0.9398, 0.2448, 0.366], ["O", 0.4042, 0.7476, 0.4702], ["O", 0.59, 0.9847, 0.2549], ["O", 0.9843, 0.7685, 0.1796], ["O", 0.2064, 0.8768, 0.4755], ["O", 0.1071, 0.1119, 0.4109], ["Ti", 0.0728, 0.8311, 0.5876], ["Al", 0.7327, 0.9391, 0.2661], ["Ti", 0.7425, 0.694, 0.461], ["O", 0.8624, 0.0218, 0.3135], ["Ti", 0.2748, 0.1922, 0.8312], ["Ti", 0.5882, 0.483, 0.7421], ["O", 0.8871, 0.4718, 0.53], ["Ti", 0.4653, 0.0034, 0.9331], ["Ti", 0.8417, 0.7057, 0.204], ["O", 0.6532, 0.3869, 0.6387], ["O", 0.4657, 0.4156, 0.8358], ["O", 0.8525, 0.6224, 0.7841], ["O", 0.7467, 0.1751, 0.1778], ["Ti", 0.8423, 0.8002, 0.7479], ["O", 0.4771, 0.4181, 0.3693], ["O", 0.4285, 0.0403, 0.0866], ["O", 0.0502, 0.9346, 0.9735], ["O", 0.6311, 0.0169, 0.0025], ["Ti", 0.7805, 0.0855, 0.6979], ["Ti", 0.1765, 0.8833, 0.8611], ["O", 0.0282, 0.4772, 0.7278], ["Ti", 0.8753, 0.4251, 0.3587], ["O", 0.2984, 0.248, 0.9827], ["O", 0.3215, 0.6654, 0.1279], ["O", 0.5165, 0.4956, 0.0809], ["Ti", 0.9406, 0.081, 0.4434], ["Al", 0.4382, 0.0217, 0.2454], ["O", 0.2408, 0.6234, 0.3535], ["Al", 0.6988, 0.8775, 0.9998], ["Ti", 0.1347, 0.2803, 0.3475], ["Ti", 0.3422, 0.8637, 0.5836], ["Ti", 0.203, 0.9885, 0.3488], ["O", 0.3662, 0.2643, 0.685], ["Ti", 0.8229, 0.5458, 0.9292], ["O", 0.5755, 0.2532, 0.0089], ["O", 0.4585, 0.5148, 0.6352], ["Ti", 0.3599, 0.7264, 0.2913], ["Ti", 0.3987, 0.2779, 0.3469], ["Ti", 0.2515, 0.6165, 0.9742], ["O", 0.8839, 0.3792, 0.1986], ["Ti", 0.9395, 0.5715, 0.6372], ["O", 0.3249, 0.8997, 0.9114], ["O", 0.8427, 0.591, 0.3296], ["O", 0.8548, 0.1382, 0.5653], ["O", 0.2388, 0.5215, 0.8272], ["O", 0.2761, 0.326, 0.2293], ["O", 0.3272, 0.0924, 0.337], ["O", 0.8005, 0.8342, 0.8942], ["O", 0.5089, 0.6945, 0.2478], ["O", 0.4188, 0.1092, 0.8202], ["O", 0.5088, 0.2366, 0.4957], ["O", 0.7544, 0.7945, 0.3282], ["O", 0.0796, 0.2391, 0.1859], ["O", 0.419, 0.7586, 0.6882], ["O", 0.2414, 0.4867, 0.5816], ["Ti", 0.6004, 0.3908, 0.4758], ["O", 0.612, 0.657, 0.7412], ["O", 0.1107, 0.9695, 0.216], ["O", 0.6313, 0.7848, 0.531], ["O", 0.852, 0.7158, 0.5813], ["O", 0.2119, 0.8632, 0.6925], ["O", 0.1711, 0.4678, 0.0288], ["O", 0.1863, 0.3171, 0.7662], ["O", 0.0681, 0.2614, 0.952], ["O", 0.7979, 0.6252, 0.0701], ["O", 0.3409, 0.8856, 0.2718], ["O", 0.9849, 0.9336, 0.5111], ["O", 0.6802, 0.4612, 0.893], ["O", 0.5516, 0.9018, 0.8297], ["O", 0.9448, 0.4571, 0.9399], ["Ti", 0.9857, 0.9295, 0.1225], ["Ti", 0.3209, 0.4298, 0.7099], ["O", 0.6288, 0.1386, 0.6969], ["O", 0.889, 0.1145, 0.8228], ["O", 0.5893, 0.7575, 0.0037], ["O", 0.1556, 0.7278, 0.9252], ["Ti", 0.6, 0.145, 0.1193], ["O", 0.7735, 0.9286, 0.6763], ["Ti", 0.0094, 0.1076, 0.9251], ["Ti", 0.1583, 0.5476, 0.4627], ["Ti", 0.5157, 0.6749, 0.5681], ["Al", 0.5513, 0.3967, 0.9682], ["O", 0.7939, 0.8798, 0.1292], ["O", 0.26, 0.2909, 0.4433], ["O", 0.6277, 0.5711, 0.4848], ["O", 0.0029, 0.8353, 0.7406], ["Ti", 0.4887, 0.6489, 0.0894], ["O", 0.9377, 0.0896, 0.077], ["O", 0.7258, 0.363, 0.3866], ["Ti", 0.5115, 0.7488, 0.8321], ["Ti", 0.481, 0.1543, 0.6379], ["O", 0.0682, 0.433, 0.3778]]}, "run_times": ["r²SCAN and HSE06 on the channel's crystal in our DFT code (8 atoms): 26 s on 16 vCPUs (Intel Xeon).", "melt and quench of the insulator on the channel with PET-MAD, 10 runs (222 atoms): 589 to 4,146 s each on 16 vCPUs (AMD EPYC, Intel Xeon).", "r²SCAN relaxation of the stack in our DFT code, 10 runs (222 atoms): 184 to 561 s each on 16 vCPUs (AMD EPYC, Intel Xeon).", "melt, quench and vibrations of the glass with PET-MAD, on its energy's gradient, 6 runs (106 atoms): 1,972 to 2,192 s each on 4 vCPUs (Intel Xeon).", "r²SCAN relaxation of the glass in our DFT code, 6 runs (106 atoms): 150 to 600 s each on 16 vCPUs (AMD EPYC).", "levels of the glass in our DFT code, once with HSE06 and twice with dielectric-dependent PBE0, 6 runs (106 atoms): 259 to 404 s each on 16 vCPUs (AMD EPYC)."]}